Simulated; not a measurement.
{"formula": "Ca4Pd3Zn", "space_group": "I4/mcm", "property": "relaxed structure and formation energy", "method": {"name": "r²SCAN", "program": "dft", "known_error": "On alloys and other crystals with few anions or none in our tests, it missed measured formation enthalpies by 0.05 eV per atom and volumes by 1.5% on average. Its competing phases and elements may have used any of our builds. Put on one zero, their energies agreed within 0.13 meV per atom in nine of ten, but about one magnetic run in fifty ended in another state."}, "notes": ["A learned potential took the relaxation's first steps, and DFT finished it. No distortion of lower symmetry was looked for, except any that an order of spins or orbitals brings, so the crystal may be unstable against one.", "The hull is built from a list of measured and predicted phases of these elements, in the same method. Most of those were relaxed by a learned potential and then loosely by DFT, which in a few left the potential's cell as it was.", "In our tests the cohesive energies of 22 transition metals missed by 0.4 eV per atom on average, and a compound carries its elements' errors in proportion.", "The states at the Fermi level are averaged over about 0.1 eV.", "A label such as Pd1 counts that element's sites, in the structure's order.", "The formation energy is relative to fcc Ca, fcc Pd (ferromagnetic in r²SCAN, unlike the real metal; the moments lower that metal by about 10 meV per Pd atom) and hcp Zn.", "Our list of phases has no other structure of this formula, so none was compared."], "values": {"formation_energy_eV_per_atom": -0.567, "energy_above_hull_meV_per_atom": 75, "cohesive_energy_eV_per_atom": 3.33, "band_gap_eV": 0.0, "states_at_fermi_level_per_eV_per_atom": 0.43, "unenhanced_sommerfeld_coefficient_mJ_per_K2_per_mol_of_atoms": 1.01, "density_g_per_cm3": 5.06, "volume_Å3_per_atom": 22.34, "magnetic_order": "none", "dimensions_of_bonding": 3, "is_polar": false, "nearest_neighbours_Å": {"Pd–Zn": 2.66, "Pd–Pd": 2.83, "Ca–Pd": 2.97}, "neighbours": {"Ca": "6 Pd at 2.97 to 3.29 Å, 5 Ca (1 at 3.11, 2 at 3.40 and 2 at 3.57 Å) and 2 Zn at 3.57 Å", "Pd1": "2 Pd at 2.83 Å and 8 Ca at 3.01 Å", "Pd2": "2 Zn at 2.66 Å (64° apart) and 8 Ca (2 at 2.97, 2 at 3.21 and 4 at 3.29 Å)", "Zn": "4 Pd at 2.66 Å, 2 Zn at 2.83 Å and 8 Ca at 3.57 Å"}, "lowest_mixture_of_other_formulas": [{"formula": "Ca2Pd2Zn", "space_group": "Immm", "share_of_atoms": 0.625, "formation_energy_eV_per_atom": -0.701, "structure_is_by_analogy": true}, {"formula": "Ca7Pd3", "space_group": "Pnma", "share_of_atoms": 0.25, "formation_energy_eV_per_atom": -0.503, "structure_is_by_analogy": true}, {"formula": "Ca3Pd2", "space_group": "R-3", "share_of_atoms": 0.125, "formation_energy_eV_per_atom": -0.621, "structure_is_from": "the Materials Project"}], "energy_above_that_mixture_meV_per_atom": 75}, "structure": {"cell": {"a": 11.243, "c": 5.654}, "sites": [["Ca", "16k", 0.0839, 0.2206, 0], ["Pd", "4a", 0, 0, 0.25], ["Pd", "8h", 0.1416, 0.6416, 0], ["Zn", "4b", 0, 0.5, 0.25]], "relaxed_in": "r²SCAN", "before_relaxation": {"source": "a calculated one from the Alexandria database", "space_group": "I4/mcm", "cell": {"a": 11.317, "c": 5.696}, "sites": [["Ca", "16k", 0.0833, 0.2206, 0], ["Pd", "4a", 0, 0, 0.25], ["Pd", "8h", 0.145, 0.645, 0], ["Zn", "4b", 0, 0.5, 0.25]]}}, "notes_on_the_results": {"notes": ["No lower state came from starting with parallel spins."]}, "run_times": {"relaxation_and_ground_state": ["The learned potential PET-MAD, first guess at the structure, which DFT may not use (16 atoms): 15 s on 4 vCPUs (AMD EPYC).", "r²SCAN single point, 2 runs (16 atoms): 39 s (24 k-points, spin-polarised) and 40 s (160 k-points, light settings) on 4 vCPUs (Intel Xeon).", "r²SCAN single point, 3 runs (16 atoms): from 16 s (160 k-points, spin-polarised, light settings) to 17 s (320 k-points) on 16 vCPUs (Intel Xeon), summing to 50 s.", "r²SCAN relaxation (16 atoms, 160 k-points, 4 steps): 21 s on 16 vCPUs (Intel Xeon).", "r²SCAN single point with band energies (16 atoms, 160 k-points, bands at 82 k-points): 34 s on 16 vCPUs (Intel Xeon).", "Together these used 34 vCPU-minutes."]}}